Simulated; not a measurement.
{"formula": "SrAu2In", "space_group": "R-3m", "property": "electric field gradients and quadrupole couplings", "method": {"name": "r²SCAN", "program": "dft", "known_error": "These runs use's own PAW data, which differ from the ground state's."}, "notes": ["The gradients are for atoms at rest. Vzz is the tensor's principal value of largest size. A coupling is the size of eQVzz/h, for the isotope's tabulated quadrupole moment Q (Stone, IAEA, INDC(NDS)-0833, 2021).", "Spin–orbit coupling is left out, which can move the gradients at and beside Au and In. In our tests it moved some heavy elements' by next to nothing, and Bi's in Bi₂Se₃ by over half."], "caution": "Some of these results are doubtful; see the notes after them.", "values": {"sites": {"Sr": {"Vzz_1e21_V_per_m2": -2.93, "asymmetry": 0.0, "isotope": "87Sr", "quadrupole_coupling_size_MHz": 21.6, "highest_NQR_line_MHz": 3.6}, "Au": {"Vzz_1e21_V_per_m2": 21.8, "asymmetry": 0.0, "Vzz_axis": "along c", "isotope": "197Au", "quadrupole_coupling_size_MHz": 288, "highest_NQR_line_MHz": 144}, "In": {"Vzz_1e21_V_per_m2": 14.6, "asymmetry": 0.0, "isotope": "115In", "quadrupole_coupling_size_MHz": 272, "highest_NQR_line_MHz": 45.4}}}, "structure": {"cell": {"a": 4.756, "c": 15.533}, "sites": [["Sr", "3a", 0, 0, 0], ["Au", "6c", 0, 0, 0.2099], ["In", "3b", 0, 0, 0.5]], "relaxed_in": "r²SCAN", "starting_structure": "a calculated one from the Alexandria database"}, "ground_state": {"method": "r²SCAN", "program": "dft", "energy_above_hull_meV_per_atom": 65, "magnetic_order": "none"}, "notes_on_the_results": {"notes": ["By Löwdin's projections in the DFT code, Au's d orbitals hold 9.69 electrons, and dxy + dx²−y² − (dxz + dyz)/2 − dz² is −0.04, with z along the axis of Vzz. These counts move charge from anions to cations, so they compare only between sites with like neighbours, and to about 0.03 electron. A positive imbalance makes Vzz more positive, but uneven p orbitals, which aren't counted, often outweigh it.", "The gradient at Au is less sure than the known error says. Those of linear gold(I) were 11 to 38% too small, and those of square-planar gold(III) up to 1.9 mm/s off, most of all where the measured one is near zero.", "At Sr and In, a coarser mesh of k-points may change the gradient by up to a quarter, or by 0.04 × 10²¹ V/m² where it is small."]}, "run_times": {"this_property": ["r²SCAN single point with electric field gradients (4 atoms, 12,096 k-points): 2.2 min on 4 vCPUs (Intel Xeon).", "r²SCAN single point with electric field gradients on a coarser k-mesh as a check (4 atoms, 17×17×17 k-mesh): 50 s on 4 vCPUs (Intel Xeon).", "r²SCAN single point (4 atoms, 2,646 k-points): 80 s on 4 vCPUs (Intel Xeon).", "Together these used 17 vCPU-minutes."]}}